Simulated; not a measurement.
{"formula": "K4CuAgSb2", "space_group": "C2/m", "property": "Bader charges", "method": {"name": "r²SCAN+rVV10, with Bader's analysis of the density", "program": "our DFT code", "known_error": "In our tests on over 100 crystals, our DFT code's and VASP's mean charges of an element differed by 0.01 e in the median, and by about 0.3 e at most, in perchlorates, where our DFT code's match a calculation with all the electrons."}, "notes": ["A Bader charge is not an oxidation state: in a salt it's usually smaller, and in an alloy it also counts how the atoms share the space.", "Our own script averages the atoms' charges, and gives any maximum of the density on a bond between two like atoms of a non-metal or metalloid to those atoms.", "The values leave out spin–orbit coupling.", "The remaining notes are on the crystal's structure and ground state.", "The gap in r²SCAN+rVV10 is typically 20 to 30% too narrow, by our tests."], "structure": {"cell": {"a": 8.104, "b": 10.415, "c": 6.156, "beta": 91.94}, "sites": [["K", "8j", 0.1491, 0.3294, 0.251], ["Cu", "2a", 0, 0, 0], ["Ag", "2c", 0, 0, 0.5], ["Sb", "4i", 0.2573, 0, 0.2369]], "relaxed_in": "r²SCAN+rVV10", "starting_structure": "a calculated one from the Open Quantum Materials Database"}, "values": {"mean_charges_e": {"K": 0.74, "Cu": -0.23, "Ag": -0.37, "Sb": -1.18}, "mean_basin_volumes_Å3": {"K": 24.0, "Cu": 27.8, "Ag": 34.3, "Sb": 50.7}}, "ground_state": {"method": "r²SCAN+rVV10", "program": "our DFT code", "energy_above_hull_meV_per_atom": 16, "magnetic_order": "none"}, "run_times": {"this_property": ["Our DFT code, r²SCAN+rVV10 single point with Bader charges (8 atoms, 144 k-points): 45 s on 4 vCPUs (Intel Xeon)."]}}